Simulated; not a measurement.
{"formula": "Mo2RuPd", "space_group": "I4/mmm", "property": "electric field gradients and quadrupole couplings", "method": {"name": "r²SCAN", "program": "our DFT code", "known_error": "In our tests on 74 crystals, 83 quadrupole couplings of various elements lay typically 10% from the measured ones, and within 25% four times in five, though small ones can be far off."}, "notes": ["The gradients are for atoms at rest. Vzz is the tensor's principal value of largest size. A coupling is the size of eQVzz/h, for the isotope's tabulated quadrupole moment Q (Stone, IAEA, INDC(NDS)-0833, 2021).", "The gradient at Pd is what is left of large parts that cancel. In our repeats of gradients over 0.3 × 10²¹ V/m² that passed our other checks, our DFT code's and VASP's sizes differed by over a quarter at 3 of 36 sites of Pd and 12 of 55 of Pt."], "caution": "Some of these results are doubtful; see the notes after them.", "structure": {"cell": {"a": 3.888, "c": 7.782}, "sites": [["Mo", "4d", 0, 0.5, 0.25], ["Ru", "2a", 0, 0, 0], ["Pd", "2b", 0, 0, 0.5]], "relaxed_in": "r²SCAN", "starting_structure": "a calculated one from the Alexandria database"}, "values": {"sites": {"Mo": {"Vzz_1e21_V_per_m2": 1.51, "asymmetry": 0.0, "Vzz_axis": "along c", "isotope": "95Mo", "quadrupole_coupling_size_MHz": 0.802, "highest_NQR_line_MHz": 0.241}, "Ru": {"Vzz_1e21_V_per_m2": 0.09, "asymmetry": 0.0, "isotope": "101Ru", "quadrupole_coupling_size_MHz": 1.05, "highest_NQR_line_MHz": 0.315}, "Pd": {"Vzz_1e21_V_per_m2": 1.41, "asymmetry": 0.0, "isotope": "105Pd", "quadrupole_coupling_size_MHz": 22.4, "highest_NQR_line_MHz": 6.73}}}, "ground_state": {"method": "r²SCAN", "program": "our DFT code", "energy_above_hull_meV_per_atom": 71, "magnetic_order": "none"}, "notes_on_the_results": {"notes": ["By Löwdin's projections, Mo's d orbitals hold 5.23 electrons, and dxy + dx²−y² − (dxz + dyz)/2 − dz² is +0.14, with z along the axis of Vzz. These counts move charge from anions to cations, so they compare only between sites with like neighbours, and to about 0.03 electron. A positive imbalance makes Vzz more positive, but uneven p orbitals, which aren't counted, often outweigh it.", "At Ru and Pd, a coarser mesh of k-points may change the gradient by up to a quarter, or by 0.04 × 10²¹ V/m² where it is small."]}, "run_times": {"this_property": ["Our DFT code, r²SCAN single point with electric field gradients (4 atoms, 18,000 k-points): 22 s on 16 vCPUs (Intel Xeon).", "Our DFT code, r²SCAN single point with electric field gradients (4 atoms, 6,615 k-points): 34 s on 4 vCPUs (Intel Xeon).", "Our DFT code, r²SCAN single point (4 atoms, 3,456 k-points): 27 s on 4 vCPUs (Intel Xeon).", "Together these used 9.9 vCPU-minutes."]}}